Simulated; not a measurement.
{"formula": "CaO3", "space_group": "Aea2", "property": "quasiparticle band gap", "method": {"name": "G₀W₀ from r²SCAN, without phonons or spin–orbit coupling", "program": "dft", "known_error": "In our tests on 25 oxides such as SnO₂, CaO and LaAlO₃, G₀W₀ from r²SCAN missed 12 measured band gaps by 0.4 eV on average, either way, and lay 0.3 above 13 edges of absorption."}, "notes": ["Excitons absorb light below this gap: by some tens of meV in a covalent semiconductor, by up to several tenths of an eV in an oxide, and by 1 to 4 eV where molecular ions or separate groups, such as NO₂⁻ or VO₄³⁻, hold them.", "The DFT code gives the quasiparticle levels, and our own scripts extrapolate them in plane waves and k-points and interpolate them onto a denser mesh of k-points.", "Coordinates of k are in the reciprocal axes of the conventional cell."], "caution": "Some of these results are doubtful; see the notes after them.", "structure": {"cell": {"a": 5.656, "b": 6.08, "c": 5.607}, "sites": [["Ca", "4a", 0, 0, 0], ["O", "4a", 0, 0, 0.468], ["O", "8b", 0.1319, 0.1465, 0.6217]], "relaxed_in": "r²SCAN", "starting_structure": "a calculated one from the Open Quantum Materials Database"}, "values": {"band_gap_eV": 6.03, "gap_type": "direct", "valence_top_at": "zone-boundary point k = (0, 1, 0)", "conduction_bottom_at": "zone-boundary point k = (0, 1, 0)", "least_direct_gap_eV": 6.03, "numerical_error_eV": 0.07, "quasiparticle_weight_at_valence_top": 0.78, "quasiparticle_weight_at_conduction_bottom": 0.81, "gap_between_the_same_states_in_r²SCAN_eV": 3.01, "gap_between_the_same_states_with_bare_exchange_eV": 14.9}, "ground_state": {"method": "r²SCAN", "program": "dft", "energy_above_hull_meV_per_atom": 89, "band_gap_eV": 3.01, "magnetic_order": "none"}, "notes_on_the_results": {"notes": ["On 64 k-points, with the screening and the empty bands cut off at 100 eV, G₀W₀'s gap is an unconverged 5.70 eV. Extrapolating the mesh, from 32 and 64 points, changes that by 0.00 eV. Extrapolating the basis, by runs with harder PAW files and cutoffs of up to 400 eV on a coarser mesh, and by a remainder that is fitted to higher cutoffs in small cells, changes it by +0.33 eV. The numerical error is about ±0.07 eV, mostly from the basis.", "G₀W₀ more than doubles r²SCAN's gap, so it depends more than usual on that start. In our tests on 14 such crystals, a start from HSE06 gave 0.1 to 1.3 eV more, with a median of 0.45."]}, "run_times": {"this_property": ["G₀W₀@r²SCAN quasiparticle energies with their ground state, 6 runs (8 atoms): from 5 s (4 k-points, 247 bands, 100 eV screening cutoff) to 41 s (4 k-points, 1,779 bands, 400 eV screening cutoff) on 4 vCPUs (AMD EPYC), summing to 1.7 min."]}}